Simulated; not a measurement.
{"formula": "Fe2NiGa", "space_group": "F-43m", "property": "magnetic moments under pressure", "method": {"name": "r²SCAN, from cells of slightly less and more volume with the shape and atoms relaxed, at 0 K", "program": "dft", "known_error": "In our tests of r²SCAN on three strongly magnetic metals, the net moment's fall with pressure was within 12% of the measured one in two of them, but three times too small in YFe₂, and in 29 crystals whose d ln m/d ln V was 1 or more, another meta-GGA found no magnetic order in half, and typically differed by a factor of two in the rest."}, "notes": ["The remaining notes are on the crystal's structure and ground state.", "r²SCAN puts the magnetic metals Cr, Fe and Co too low in energy beside many of their compounds, so one that has been made can seem unstable, most of all where that element is among its competing phases.", "r²SCAN can give a metal moments that are too large, or that the real one lacks, and can choose the wrong order."], "structure": {"cell": {"a": 5.721}, "sites": [["Fe", "4a", 0, 0, 0], ["Fe", "4c", 0.25, 0.25, 0.25], ["Ni", "4b", 0.5, 0.5, 0.5], ["Ga", "4d", 0.75, 0.75, 0.75]], "relaxed_in": "r²SCAN", "starting_structure": "a calculated one from the Open Quantum Materials Database"}, "values": {"log_moment_slope_with_log_volume": 0.72, "hydrostatic_bulk_modulus_GPa": 175}, "ground_state": {"method": "r²SCAN", "program": "dft", "energy_above_hull_meV_per_atom": 28, "magnetic_order": "ferromagnetic"}, "notes_on_the_results": {"notes": ["With 2% less and more volume (steps of 0.02 in ln V), and the shape and atoms relaxed, in the same magnetic order, the pressure changes by +3.69 and −3.32 GPa, which is a bulk modulus of 175 GPa.", "The integral of the spin density's size, which is 1.53 μB per atom, changes by −1.42% when squeezed and by +1.47% when stretched, so d ln m/d ln V is 0.72. The net moment changes by −0.067 and +0.073 μB per formula unit."]}, "run_times": {"this_property": ["r²SCAN relaxation in a fixed cell, 3 runs (4 atoms, 17×17×17 k-mesh, spin-polarised, 1 step): 8 to 13 s each on 16 vCPUs, summing to 30 s."]}}